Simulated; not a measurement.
{"step": "CH3NC(CH3)NCH2* → CH3CNCH2* + CH3N*", "face": "NiSi(111)", "about": "Part of a network of reactions for the thermal atomic layer deposition of NiSi on itself. The slab was cut from the crystal at rev-vdW-DF2's lattice (a = 5.156, b = 3.364, c = 5.600 Å), and is 8.2 Å thick, with its lowest 57% of atoms held and Ni and Si outermost. In rev-vdW-DF2 it had the lowest surface energy, by only 1 to 3%, of 39 endings of 9 low-index faces that aren't polar, each in its smallest cell, at chemical potentials midway between those of the film's equilibria with its two neighbouring solids. In rev-vdW-DF2's tests of this slab with Cl, CO and an adatom, a finer k-mesh than the energies' moved an energy of adsorption by up to 0.01 eV (0.8%), a wider cell (where the site was the same) by 0.009 eV (0.7%), and more held layers by 0.03 eV (2.3%), where the percentages are of those energies' mean size.", "method": "Plane-wave PAW DFT in our DFT code. rev-vdW-DF2 made the structures and vibrations, from starts that learned potentials proposed, and r²SCAN+rVV10, optB88-vdW and RPBE are single points on those structures. optB88-vdW is close kin to rev-vdW-DF2, so their agreement shows little, and RPBE has no dispersion, so it binds large fragments too weakly. A star marks what is adsorbed. Each fragment is alone in its cell on a clean face, where a film that grows is crowded and rough. Energies are electronic, with no zero-point energy unless they say so. The slab is Ni42Si48, with its lowest 51 atoms held, in a cell of 1.16 nm² by 25 Å, with a dipole correction. Its k-mesh is 2×2 shifted for structures and 3×3 shifted for energies, which are extrapolated from a Gaussian smearing of 0.2 eV. Each energy had a search for lower electronic states. rev-vdW-DF2's also tested for a magnet, and the other methods have spin only where it found one. Wavenumbers are with the slab held still, so by the reduced mass the stretch of a bond to one of its atoms is too low, by up to about half where that atom is much the lighter. Reactants and products are each at their lowest found, and apart, from runs that aren't among those timed here. Free molecules and solids were relaxed in rev-vdW-DF2 too, in cells and meshes of their own, and each method has one cutoff for them and the slab. Atoms count as bonded within 1.22 times the sum of their covalent radii plus 0.1 Å, and hollows of different stacking aren't told apart.", "search": "The learned potential PET-MAD began 18 scans and 40 guesses with the bonds half made, and refined the lowest, which it also tried at 24 other places. Another learned potential climbed from 32 copies of the lowest tops. DFT tried 1 of the lowest paths, and a lower one may exist. Moves between sites and conformers are taken to be faster than the step. One calculator jumped between all these structures, which is the likely cause of any warning on its trajectory's energy.", "known_errors": ["Against 15 barriers of small molecules on Ru, Rh, Ir and NiAl, derived from measurements (three are those of functionals that match molecular beams, one of them RPBE), the mean absolute error was 0.41 eV (46% of the mean size) in rev-vdW-DF2, 0.50 (55%) in r²SCAN+rVV10, 0.35 (39%) in optB88-vdW and 0.16 (18%) in RPBE. On average rev-vdW-DF2 put the 7 from the gas 0.56 eV (77%) too low, the 5 splittings on the surface 0.29 eV (31%) too low and the 3 recombinations 0.28 eV (22%) too high. In rev-vdW-DF2, 29 differences between them of over 0.2 eV (0.87 on average) were 58% off, and 86% had the right sign. So rev-vdW-DF2 missed our pass mark (0.2 eV and 25%, with differences under 50% off and 85% right in sign). RPBE met it. Trends between faces are barely tested. No measured case had a halogen, a precursor or a large ligand, or was on Mo or a silicide.", "A random 162 steps were searched again on PET-MAD alone, about three times as hard and from another seed. In rev-vdW-DF2 its top was over 0.1 eV lower (about 14% of a typical barrier) in 24, and that much higher in 11. Only 10 of the lower ones were converged saddles that lead to the products, and those were at most 0.5 eV lower.", "As a test of the program alone, VASP made r²SCAN+rVV10 single points on the same structures for 1099 steps of smaller fragments without spin. Its barriers differed from our DFT code's by a mean 0.004 eV (0.6% of their mean size), and by at most 0.03."], "outcome": "The top is a saddle that was converged on DFT's forces, with a negative curvature along its mode. DFT relaxations from its two sides gave the structures before and after it. Those could stop at 0.05 eV/Å, so either may be a shelf and no true minimum.", "top_above_the_reactants_eV": {"rev-vdW-DF2": 1.14, "r²SCAN+rVV10": 1.01, "optB88-vdW": 1.16, "RPBE": 1.3, "range": "0.29 eV, 25% of their mean size (0.15 eV without RPBE)"}, "top_above_the_free_molecule_eV": {"rev-vdW-DF2": -2.13, "r²SCAN+rVV10": -2.64, "optB88-vdW": -2.12, "RPBE": -0.56, "range": "2.08 eV, 112% of their mean size (0.52 eV without RPBE)", "signs": "agree"}, "reaction_energy_eV": {"rev-vdW-DF2": -0.27, "r²SCAN+rVV10": -0.37, "optB88-vdW": -0.26, "RPBE": -0.09, "range": "0.28 eV, 113% of their mean size (0.11 eV without RPBE)", "signs": "agree"}, "rates": {"about": "By transition-state theory, at kT/h over the highest in free energy of the top and the two sides, with no tunnelling, diffusion or count of equivalent paths. Where two fragments meet, a constant is per site, and is to be multiplied by both coverages. The adsorbate's atoms vibrate harmonically on a rigid slab, with imaginary modes and those under 50 cm⁻¹ raised to that, which understates the entropy of what is loosely bound.", "°C": [200, 300, 400], "forward": {"rev-vdW-DF2_zero_point_change_to_the_top_eV": -0.09, "rev-vdW-DF2_prefactor_over_the_top_at_300_°C_per_s": "2.5e+12", "log10_rate_constant_per_s": {"rev-vdW-DF2": [1.2, 3.2, 4.6], "r²SCAN+rVV10": [2.6, 4.3, 5.6], "optB88-vdW": [1.0, 3.0, 4.5], "RPBE": [-0.6, 1.8, 3.4], "range": [3.2, 2.5, 2.2], "range_without_RPBE": [1.6, 1.3, 1.1]}}, "backward": {"rev-vdW-DF2_zero_point_change_to_the_top_eV": 0.0, "rev-vdW-DF2_prefactor_over_the_top_at_300_°C_per_s": "3.6e+12", "log10_rate_constant_per_s": {"rev-vdW-DF2": [-2.4, 0.2, 2.1], "r²SCAN+rVV10": [-2.2, 0.4, 2.2], "optB88-vdW": [-2.5, 0.1, 2.0], "RPBE": [-2.2, 0.4, 2.2], "range": [0.3, 0.3, 0.2], "range_without_RPBE": [0.3, 0.3, 0.2]}}, "from_the_gas": {"about": "Of an ideal gas that is trapped at every collision, and then either leaves or takes this step, on 15 sites a nm².", "collisions_per_site_and_s_at_10_Pa": [8800.0, 8000.0, 7400.0], "log10_chance_per_collision": {"rev-vdW-DF2": [0.0, 0.0, 0.0], "r²SCAN+rVV10": [0.0, 0.0, 0.0], "optB88-vdW": [0.0, 0.0, 0.0], "RPBE": [-1.6, -2.6, -3.2], "range": [1.6, 2.6, 3.2], "range_without_RPBE": [0.0, 0.0, 0.0]}}}, "in_rev-vdW-DF2": {"apart": {"CH3NC(CH3)NCH2*": "C to 1 Si; N to 1 Si (×2)", "CH3CNCH2*": "C to 1 Si; N to 1 Si; C to 1 Ni and 1 Si", "CH3N*": "N to 2 Si"}, "along_the_path": {"before": {"eV_against_the_top_on_the_structures_mesh": -0.6, "parting_C5–N10_Å": 1.48, "bonded": "C to 1 Si (×2); N to 1 Si (×2)"}, "top": {"eV_against_the_top_on_the_structures_mesh": 0.0, "parting_C5–N10_Å": 1.89, "bonded": "C to 1 Si (×2); N to 1 Si; N to 2 Si"}, "after": {"eV_against_the_top_on_the_structures_mesh": -0.84, "parting_C5–N10_Å": 2.83, "bonded": "C to 1 Si (×2); N to 1 Si; N to 2 Si"}}, "at_the_top": {"bonds_to_the_slab_Å": {"C1–Si(s)": [1.98], "N4–Si(s)": [1.78], "C5–Si(s)": [1.89], "N10–Si(s)": [1.81, 2.0]}, "own_bonds_Å": {"C1–N4": 1.47, "N4–C5": 1.39, "C5–C6": 1.5, "N10–C11": 1.46}, "bader_charge_e": -2.69, "bader_charges_e": {"C1": -0.26, "N4": -1.41, "C5": -0.03, "C6": 0.02, "N10": -1.49, "C11": 0.33}, "work_function_eV": {"clean": 4.92, "with_it": 4.07}, "largest_move_of_a_slab_atom_Å": 1.38, "wavenumbers_cm-1": "306i 113 127 141 195 238 255 290 315 347 360 378 442 497 531 640 712 888 975 999 1040 1088 1102 1118 1127 1163 1245 1342 1387 1390 1417 1426 1436 1445 2859 2906 2927 2969 2975 2988 3028 3038", "structure_Å": "C1 0.00 0.00 1.44; H2 0.95 0.40 1.85; H3 -0.78 0.13 2.20; N4 0.16 -1.41 1.04; C5 -0.78 -2.38 1.36; C6 -1.60 -2.17 2.61; H7 -2.22 -3.05 2.82; H8 -2.29 -1.33 2.44; H9 -0.97 -1.95 3.48; N10 -0.07 -4.12 1.44; C11 -0.29 -4.85 2.69; H12 0.26 -5.81 2.66; H13 -1.36 -5.09 2.84; H14 0.08 -4.28 3.55; Si(s) -0.52 0.93 -0.22; Si(s) 1.22 -1.67 -0.37; Si(s) -1.37 -3.57 0.02; Si(s) 1.00 -4.72 0.11"}}, "notes": ["No barrier was sought between the gas and its adsorbed state."], "notes_on_the_results": {"doubts": ["The top moves an atom of the slab by 1.38 Å, so it doesn't simply lie on the face as that was cut."]}, "run_times": ["a search for a fragment's poses with the learned potential PET-MAD (104 atoms): 917 s on 16 vCPUs (AMD EPYC).", "a search for a step's saddles with the learned potential PET-MAD (104 atoms): 702 s on 16 vCPUs (AMD EPYC).", "rev-vdW-DF2 search for a saddle and its ends in our DFT code, with the learned potential PET-MAD choosing the steps (104 atoms): 400 s on 16 vCPUs (AMD EPYC).", "rev-vdW-DF2 relaxation of a slab in our DFT code (90 atoms): 40 s on 16 vCPUs (AMD EPYC).", "rev-vdW-DF2 single point on a slab in our DFT code, with a search for lower electronic states, 3 runs (90 to 104 atoms): 27 to 2,478 s each on 16 vCPUs (AMD EPYC, Intel Xeon).", "r²SCAN+rVV10 single point on a slab in our DFT code, with a search for lower electronic states, 2 runs (90 to 104 atoms): 126 to 224 s each on 16 vCPUs (AMD EPYC, Intel Xeon).", "optB88-vdW single point on a slab in our DFT code, with a search for lower electronic states, 2 runs (90 to 104 atoms): 44 to 131 s each on 16 vCPUs (AMD EPYC, Intel Xeon).", "RPBE single point on a slab in our DFT code, with a search for lower electronic states, 2 runs (90 to 104 atoms): 29 to 92 s each on 16 vCPUs (AMD EPYC, Intel Xeon).", "searches for saddles and their ends with a learned potential, and not DFT (104 atoms): 8 s on one shared H100.", "rev-vdW-DF2 force constants of an adsorbate by finite differences in our DFT code, 3 runs (104 atoms): 573 to 1,769 s each on 16 vCPUs (AMD EPYC, Intel Xeon)."]}